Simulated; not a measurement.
{"formula": "AgCuSe", "space_group": "Cmcm", "property": "refractive index and optical absorption", "method": {"name": "r²SCAN by independent particles, moved to HSE06's gap, without excitons, local fields, phonons or spin–orbit coupling", "program": "dft", "known_error": "In our tests on 54 crystals with direct gaps over 1.2 eV, it missed the refractive index measured below the gap by 3% on average, while Abbe numbers were about a quarter too high, and absorption near the edge was often only half the measured."}, "notes": ["The onsets share the error of HSE06's gap. In our tests on 80 compounds of Cu or Ag, HSE06 missed the measured gap by 0.35 eV on average, and was usually too narrow.", "Coordinates of k are in the reciprocal axes of the conventional cell.", "The remaining notes are on the crystal's structure and ground state.", "r²SCAN puts Cu's and Ag's filled d levels too high, so such a compound's gap is typically 0.6 to 1.1 eV too narrow, and can close."], "caution": "Some of these results are doubtful; see the notes after them.", "values": {"refractive_index_at_long_wavelengths": 3.25, "electronic_permittivity": 10.5, "refractive_index_at_589_nm": 3.33, "refractive_index_at_589_nm_by_polarisation": {"along a": 3.62, "along b": 3.23, "along c": 3.19}, "birefringence_at_long_wavelengths": 0.681, "birefringence_at_589_nm": 0.436, "abbe_number": null, "onset_of_direct_absorption_at_1_per_μm_eV": 1.09, "onset_above_band_gap_eV": 0.41, "onset_of_direct_absorption_at_10_per_μm_eV": 1.54, "direct_absorption_at_589_nm_per_μm": 13, "efficiency_of_an_ideal_solar_cell_0.5_μm_thick_by_direct_absorption_percent": 19.6}, "structure": {"cell": {"a": 4.073, "b": 7.248, "c": 8.142}, "sites": [["Ag", "4a", 0, 0, 0], ["Cu", "4c", 0, 0.455, 0.25], ["Se", "4c", 0, 0.7855, 0.25]], "relaxed_in": "r²SCAN", "starting_structure": "a calculated one from the Open Quantum Materials Database"}, "ground_state": {"method": "r²SCAN", "program": "dft", "energy_above_hull_meV_per_atom": 42, "magnetic_order": "none"}, "notes_on_the_results": {"notes": ["Every transition is moved up by 0.51 eV, which makes the least direct gap 0.68 eV, as in HSE06. That is also its band gap.", "The transition across r²SCAN's least direct gap, at a point near k = (0, 0.08, 0), is weak: its Kane energy 2|p|²/m is 0.09 eV, as a mean over polarisations (0.26 along a, 0.00 along b and 0.00 along c). The first transition at that point whose mean Kane energy is 1 eV or more lies 0.46 eV higher.", "Direct absorption that is under 1 per μm, but can still matter in a thick piece, begins at the least direct gap of 0.68 eV.", "Some polarisation reaches 1 per μm at 0.69 eV, and at 1.19 eV all of them do, a spread of 0.50 eV. By axis, it is first reached at 0.69 eV along a, 0.79 eV along b and 1.19 eV along c. In between, the strongest absorption falls back to 0.86 per μm, at 0.77 eV.", "Up to 8 eV, the mean ε₂, smoothed by 0.1 eV, has peaks of 4.5 at 1.4 eV, 11 at 3.4 eV and 8.5 at 5.8 eV.", "Light of 589 nm lies above the direct gap, so the index there is the real part of a complex one, which we haven't tested and which can change fast with the wavelength. The mean index rises by 0.3051 from 656 to 486 nm, for an Abbe number of 7.6, which doesn't count, since the crystal absorbs at or near those wavelengths.", "Sunlight (AM1.5G) offers 61.0 mA/cm² above the band gap of 0.68 eV, of which a film 500 nm thick on a mirror, with no reflection at its front, absorbs 52.4. With only the radiative loss of a perfect absorber with that gap, a film's efficiency would be 19.6%. That is as uncertain as the absorption near the edge.", "The shift exceeds the gap that it corrects, so the strength of the absorption near the edge is uncertain.", "The remaining notes are on the crystal's structure and ground state.", "Another structure of this formula, one from Alexandria in space group C2/m, lies 34 meV per atom below the crystal."]}, "run_times": {"this_property": ["HSE06 single point with band energies, 2 runs (6 atoms, 144 k-points): 21 s (bands at 2 k-points) and 22 s (bands at 4 k-points) on 16 vCPUs (AMD EPYC).", "HSE06 single point (6 atoms, 144 k-points): 15 s on 16 vCPUs (AMD EPYC).", "r²SCAN single point with independent-particle optics (6 atoms, 288 k-points, 144-point k-mesh for the optics, 78 bands, k·p interpolation between the k-points): 43 s on 4 vCPUs (AMD EPYC).", "r²SCAN single point with independent-particle optics (6 atoms, 288 k-points, 1 k-point for the optics, 8 empty bands): 18 s on 4 vCPUs (AMD EPYC).", "Together these used 20 vCPU-minutes."]}}